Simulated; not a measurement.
{"formula": "K3GeTe3", "space_group": "C2/c", "property": "effective masses", "method": {"name": "r²SCAN+rVV10 without spin–orbit coupling or phonons, as the bare bands' conductivity masses, averaged over each edge's carriers at 300 K", "program": "The DFT code and BoltzTraP2 26.3.1", "known_error": "In our tests against HSE06 with spin–orbit coupling, r²SCAN's mean masses were 8% off for the electrons of 12 semiconductors and 13% off for the holes of nine, which were mostly too light."}, "notes": ["A carrier's mass is the harmonic mean over directions.", "The distance to the next band is the least at one k-point, among the states within 0.1 eV of the edge.", "A density-of-states mass gives the effective density of states at 300 K, and can lie under the conductivity mass where a band isn't parabolic.", "Spin–orbit coupling on its heavy atoms can change the masses markedly.", "Coordinates of k are in the reciprocal axes of the conventional cell.", "The remaining notes are on the crystal's structure and ground state.", "The gap in r²SCAN+rVV10 is typically 20 to 30% too narrow, by our tests."], "values": {"electron_mass_mₑ": 0.54, "electron_masses_by_direction_mₑ": {"at 6° from [101]": 0.37, "at 22° from [10−1]": 0.62, "along b": 0.8}, "electron_density_of_states_mass_mₑ": 0.82, "effective_density_of_conduction_states_at_300_K_per_cm3": 1.9e+19, "conduction_bottom_at": "near k = (1, 0, −0.33)", "distance_to_the_next_conduction_band_eV": 0.0, "hole_mass_mₑ": 2.9, "hole_masses_by_direction_mₑ": {"along b": 2.5, "at 25° from the normal to the ab plane": 2.5, "at 5° from [10−1]": 4.0}, "hole_density_of_states_mass_mₑ": 2.2, "effective_density_of_valence_states_at_300_K_per_cm3": 8.4e+19, "valence_top_at": "zone-boundary point k = (1, 0, 0)", "distance_to_the_next_valence_band_eV": 0.0}, "structure": {"cell": {"a": 15.949, "b": 13.439, "c": 9.633, "beta": 95.6}, "sites": [["K", "4e", 0, 0.0929, 0.25], ["K", "4e", 0, 0.3987, 0.25], ["K", "8f", 0.0895, 0.293, 0.6338], ["K", "8f", 0.2284, 0.0167, 0.7121], ["Ge", "8f", 0.1786, 0.2556, 0.042], ["Te", "8f", 0.0847, 0.1153, 0.9324], ["Te", "8f", 0.1116, 0.426, 0.9682], ["Te", "8f", 0.1895, 0.2389, 0.3124]], "relaxed_in": "r²SCAN+rVV10", "starting_structure": "a measured one from the Crystallography Open Database"}, "ground_state": {"method": "r²SCAN+rVV10", "program": "dft", "energy_above_hull_meV_per_atom": 0, "magnetic_order": "none"}, "run_times": {"this_property": ["r²SCAN+rVV10 single point with band energies, 7 runs (28 atoms, 12 k-points): from 18 s (bands at 1 k-point) to 5.7 min (bands at 320 k-points) on 16 vCPUs, summing to 16 min.", "BoltzTraP2, band interpolation and Boltzmann transport (28 atoms, 10 bands, 588 irreducible k-points): 9 s on 4 vCPUs (AMD EPYC).", "Together these used 4.2 vCPU-hours."]}}